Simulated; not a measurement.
{"formula": "GdGa", "space_group": "Cmcm", "property": "plasma frequency and Fermi velocity", "method": {"name": "r²SCAN", "program": "The DFT code and BoltzTraP2 26.3.1", "known_error": "In our tests on 28 metals, its plasma frequencies missed the measured ones by 13% in the median and were mostly too high, most of all in the magnets Fe and FeSn, at 1.7 and 2.6 times the measured."}, "notes": ["BoltzTraP2 interpolated the bands from 347 irreducible k-points. The sums over the Fermi surface are at 300 K, without spin–orbit coupling. The plasma frequency is Drude's, unscreened. All electrons are taken to have one mean free path λ, which isn't calculated. Correlations that make electrons heavier are left out.", "These are the figures of the magnetic order that is given, and can change much with that order.", "The remaining notes are on the crystal's structure and ground state.", "r²SCAN can choose the wrong magnetic order in a metal."], "caution": "The crystal's structure or ground state is in some doubt; see the notes after the results.", "structure": {"cell": {"a": 4.252, "b": 11.096, "c": 4.137}, "sites": [["Gd", "4c", 0, 0.1442, 0.25], ["Ga", "4c", 0, 0.4304, 0.25]], "relaxed_in": "r²SCAN", "starting_structure": "a calculated one from the Materials Project"}, "values": {"plasma_frequency_eV": 3.39, "rms_fermi_velocity_1e5_m_per_s": 4.08, "resistivity_times_mean_free_path_1e-16_ohm_m2": 18.4, "lowest_plasma_frequency_eV": 2.73, "highest_plasma_frequency_eV": 3.93, "resistivity_times_mean_free_path_along_best_axis_1e-16_ohm_m2": 14.5, "resistivity_times_mean_free_path_along_worst_axis_1e-16_ohm_m2": 29.2, "spin_polarisation_of_current_percent": 26}, "ground_state": {"method": "r²SCAN", "program": "dft", "energy_above_hull_meV_per_atom": 0, "magnetic_order": "ferromagnetic"}, "notes_on_the_results": {"notes": ["The plasma frequency is 3.93 eV along c, 3.40 along a and 2.73 along b, with a root mean square of 3.39.", "The resistivity times λ is 14.5 × 10⁻¹⁶ Ω m² along c, 16.7 along a and 29.2 along b, with a harmonic mean of 18.4.", "The mean plasma frequency is 2.69 eV for the majority spin and 2.06 eV for the minority spin, which add in squares. In these sums the two spins have 0.27 and 0.37 states per eV and atom, with root-mean-square velocities of 5.00 and 3.25 × 10⁵ m/s. With one relaxation time, the current's spin polarisation is 26%, in favour of the majority spin.", "The remaining notes are on the crystal's structure and ground state.", "Learned potentials relaxed some other structures of this formula and put them higher, and DFT didn't calculate them, so one may still be lower."]}, "run_times": {"this_property": ["r²SCAN single point with band energies, 3 runs (4 atoms, 2,048 k-points, spin-polarised): from 19 s (bands at 150 k-points) to 25 s (bands at 320 k-points) on 16 vCPUs (AMD EPYC), summing to 66 s.", "BoltzTraP2, band interpolation and Boltzmann transport, 2 runs (4 atoms): 5 s (7 bands, 150 irreducible k-points) and 5 s (8 bands, 347 irreducible k-points) on 4 vCPUs (AMD EPYC).", "Together these used 18 vCPU-minutes."]}}